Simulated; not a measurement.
{"property": "adsorption energy", "adsorbate": "SnH4", "adsorbate_name": "tin tetrahydride", "adsorbate_formula": "H4Sn", "surface": "α-cristobalite SiO₂(101) with 4.9 single silanols per nm²", "series": ["Adsorption of compounds of Sn on α-cristobalite SiO₂(101) with 4.9 single silanols per nm², changing the ligands", "Adsorption of the compounds MH4 on α-cristobalite SiO₂(101) with 4.9 single silanols per nm², changing the central atom M", "Adsorption of SnH4 on the metals, nitrides and oxides that meet in selective deposition, changing the surface"], "definition": "The energy of the slab with one adsorbate, less those of the relaxed clean slab and the free adsorbate, so that a negative one means binding. It has no zero-point, thermal or spin–orbit term.", "method": "Plane-wave PAW DFT, with a dipole correction and Gaussian smearing of 0.01 eV, extrapolated to none. r²SCAN+rVV10 relaxed the slabs at a cutoff of 570 eV with the Γ point. rev-vdW-DF2, RPBE-D3, HSE06-D3 and ωB97M-V are self-consistent single points on those structures, at 510 eV (570 for ωB97M-V). D3 is the dftd3 library's, with zero damping for RPBE and Becke–Johnson damping for HSE06. The free adsorbate is in a box, at Γ. The DFT code's cutoffs are the middle of a smooth edge, and its single points have its search for lower electronic states. The slab's runs have no spin, and that with the adsorbate was tested for a magnetic state.", "slab": "The slab was cut from the bulk crystal, with two sheets of tetrahedra. Its lowest layers are held at the bulk's places, and their cut bonds are capped with H. Its top was annealed with the learned potential PET-MAD-S 1.6, and r²SCAN+rVV10 then chose among several forms. Its cell has 64 O, 32 Si and 16 H, and one adsorbate on one side, which is 0.61 per nm².", "search": "The learned potential PET-MAD with D3 proposed poses from 80 starts and 48 further moves. DFT took a few steps in 10 trials, and went on to relax 4. The search was for the whole molecule, and didn't look for its reactions, whose products may lie much lower. Starts were put in contact, so a barrier may lie between the gas and a structure here.", "known_errors": "Against 14 measured energies of small molecules on hydroxylated silica, r²SCAN+rVV10 failed our check. It missed them by 0.51 eV on average (95% of their mean), mostly binding too strongly, and changes between like cases by 0.30 eV (326%). The other methods' errors in the energies were 83% in rev-vdW-DF2, 78% in RPBE-D3, 101% in HSE06-D3 and 93% in ωB97M-V. All but one of those cases set a powder against the best site of a small patch of glass, which has deep hollows and strained Si. They leave out additions across a Si–O bond, by a rule made after the first results. On quartz, the one crystal, r²SCAN+rVV10's error was 5%. None of those adsorbates had Sn. In 76 adsorptions of molecules on silicon and, less often, its oxide and nitride, mostly weak ones, the mean differences from our values corrected to CCSD(T) were 8% (0.05 eV) for r²SCAN+rVV10, 10% for rev-vdW-DF2, 12% for ωB97M-V, 15% for RPBE-D3 and 17% for HSE06-D3. In 70 random cases, two searches that were at least as thorough as this one differed by over 0.05 eV in five (by up to 1.2 eV, or about 50%), and in a sixth only one of them found a minimum with the molecule whole. So a lower structure is missed in a few per cent or more. In 25 cases, 1.3 to 2 times the area moved the energy by 0.02 eV on average (1%), and 0.19 at most. In 27 cases on nine crystalline faces, a slab half as thick again moved it by 0.01 eV on average (1%) and 0.08 at most, but on rutile TiO₂(110) the thickness moved it by up to 0.3 eV (12%).", "adsorption_energy_eV": {"r²SCAN+rVV10": -0.27, "rev-vdW-DF2": -0.22, "RPBE-D3": -0.22, "HSE06-D3": -0.34, "ωB97M-V": -0.3}, "agreement": "The 5 functionals agree on the sign. They span 0.12 eV, or 44% of r²SCAN+rVV10's value.", "in_r²SCAN+rVV10": {"geometry": {"about": "A bond here is a distance within 0.4 Å of the sum of two covalent radii, or 0.3 Å with H.", "binding": "No atom of it is within bonding distance of the surface, and it has no ordinary hydrogen bond.", "pair_that_comes_nearest_to_a_bond_ang": {"adsorbate Sn to surface O": 3.38}, "height_of_its_lowest_Sn_over_the_outermost_O_ang": 1.77, "its_most_changed_bonds_free_and_adsorbed_ang": {"Sn–H": [[1.705, 1.71], [1.705, 1.708], [1.705, 1.706], [1.705, 1.706]]}, "largest_move_in_the_slab_but_for_H_ang": {"O": 0.05}, "shortest_distance_to_its_periodic_images_ang": 10.1}, "parts_of_the_energy_eV": {"straining_the_slab": 0.0, "straining_the_adsorbate": 0.0, "joining_the_two_in_those_shapes": -0.27}, "rVV10's_term_within_the_whole_eV": -0.16, "bader_charges_e": {"net_on_the_adsorbate's_atoms": 0.02}, "dipole_of_the_free_adsorbate_debye": 0.01, "shift_of_the_vacuum_level_on_adsorption_eV": 0.02, "vibrations": {"about": "Harmonic and unscaled. The slab is fixed. Modes against the surface are rough, and those under 100 cm⁻¹ aren't listed.", "free_per_cm": [1950, 1949, 1948, 1942, 753, 752, 678, 676, 675], "adsorbed_per_cm": [1946, 1942, 1935, 1928, 754, 749, 681, 678, 676, 194, 166, 134], "change_of_zero_point_energy_on_adsorption_eV": 0.03}, "structure": {"about": "In Å, from the slab's nearest atom, with z along the outward normal.", "cell_ang": [[12.857, 0.0, 0.0], [-2.052, 12.692, 0.0], [0.0, 0.0, 25.0]], "adsorbate": ["Sn 0.41 -4.27 1.73", "H 0.00 -2.83 0.91", "H 0.77 -5.51 0.62", "H -0.92 -4.75 2.69", "H 1.76 -3.99 2.74"], "nearest_atoms_of_the_slab": ["H 0.00 0.00 0.00", "O 1.05 -4.15 -2.06", "O -0.30 -1.97 -1.96", "O 2.83 -3.12 -0.34", "O -1.48 -4.32 -1.37", "O 2.25 -7.50 -1.36", "O -0.90 0.07 -0.35", "Si -0.42 -3.54 -2.31", "O -0.35 -7.63 -1.80", "H 3.74 -3.16 -0.01", "Si 2.59 -3.78 -1.82", "Si 0.97 -8.49 -1.45", "H 2.75 -0.50 0.19", "Si -1.13 -0.60 -1.82", "O 3.42 -5.15 -1.95", "O -3.09 -6.04 -0.03", "H -2.67 -6.88 0.16", "O 0.61 -9.22 -0.04"]}}, "orbital_levels_from_the_vacuum_eV": {"about": "A thin slab's edges differ from a thick crystal's, and may be those of either face. An empty level within 1.2 eV of the vacuum is left out.", "r²SCAN+rVV10": {"clean_slab_over_the_whole_zone": {"highest_filled": -8.31, "lowest_empty": -1.59}, "free_adsorbate": {"highest_filled": -8.22}, "with_the_adsorbate_on_the_mesh": {"highest_filled": -7.95, "lowest_empty": -1.63, "shares_of_those_on_the_adsorbate": [0.88, 0.06]}}, "HSE06": {"clean_slab_over_the_whole_zone": {"highest_filled": -9.17, "lowest_empty": -1.4}, "free_adsorbate": {"highest_filled": -8.76}, "with_the_adsorbate_on_the_mesh": {"highest_filled": -8.48, "lowest_empty": -1.46, "shares_of_those_on_the_adsorbate": [0.93, 0.1]}}}, "runs_below": "They are those on the slab with its adsorbate, and any that ran out of memory. The references' had like inputs, and are left out with their warnings. The first steps were stopped after six on purpose, which the DFT code can call a failure.", "run_times": ["search for poses with the learned potential PET-MAD-S 1.6.0 and D3 (117 atoms): 2,711 s on 16 vCPUs (AMD EPYC).", "r²SCAN+rVV10 first steps from several poses in the DFT code, 3 runs (117 atoms): 159 to 278 s each on 8 vCPUs (AMD EPYC).", "r²SCAN+rVV10 relaxation, 3 runs (117 atoms): 99 to 155 s each on 8 vCPUs (AMD EPYC).", "r²SCAN+rVV10 forces at displaced structures, for vibrations, in the DFT code (117 atoms): 955 s on 8 vCPUs (AMD EPYC).", "r²SCAN+rVV10 single point, 2 runs (117 atoms): 102 to 240 s each on 8 vCPUs (AMD EPYC).", "rev-vdW-DF2 and RPBE single points (117 atoms): 51 s on 8 vCPUs (AMD EPYC).", "HSE06 single point (117 atoms): 11 s on one H200.", "ωB97M-V single point (117 atoms): 16 s on one H200."]}